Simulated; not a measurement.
{"formula": "Ir6GaAl5", "space_group": "Cmmm", "property": "orbital make-up of the electronic states", "method": {"name": "r²SCAN, with Löwdin's projections of the states", "program": "our DFT code", "known_error": "In our tests on 61 crystals, our DFT code and VASP agreed within 0.05 eV on a centre and 1 point on a share nine times in ten, but another choice of orbitals often changes a share by 10 to 60% of itself, and typically moves a centre by 0.1 eV, or by 0.3 for an early metal's d and 0.7 for a metal's p."}, "notes": ["Our DFT code projects the states on free atoms' orbitals, made orthogonal by Löwdin's method, and our own script averages over energy, so counts and shares are approximate.", "A shell's centre is the mean energy of the middle 80% of its filled states, over all its element's atoms, and its marks are the means around their 10% and 90% points. Its count includes its share of the bonds, so a formally empty shell has one too.", "Energies are from the Fermi level, and states are counted down to −12 eV, or −17 for Ga 4s, Ga 4p and Al 3p. A shell may have gaps between its marks, so its centre is a mean and needn't be a level. Weight in a distant band can pull a mark far out, and the centre too.", "Densities of states are of both spins, and are converged to about 5%, except beside narrow peaks and in dips. Those at the Fermi level are averaged over about 0.1 eV, so beside a steep edge they take in its tail.", "The rest of the states lies in shells that aren't named, such as most elements' outer s, or in no orbital, as between the atoms. Most metals' empty p shells aren't projected on, so their neighbours' counts and shares take in part of that weight.", "These states are calculated without spin–orbit coupling, which would split Ir 5d."], "values": {"filled_shells": {"Ir 5d": {"electrons_per_atom": 8.2, "centre_eV": -4.21, "lower_mark_eV": -7.0, "upper_mark_eV": -2.2}, "Ga 4s": {"electrons_per_atom": 0.9, "centre_eV": -9.38, "lower_mark_eV": -11.8, "upper_mark_eV": -6.2}, "Ga 4p": {"electrons_per_atom": 2.2, "centre_eV": -5.9, "lower_mark_eV": -9.6, "upper_mark_eV": -2.4}, "Al 3p": {"electrons_per_atom": 2.1, "centre_eV": -5.82, "lower_mark_eV": -9.8, "upper_mark_eV": -2.4}}, "states_at_the_fermi_level_per_eV_per_atom": 0.2, "mean_states_per_eV_per_atom_in_ranges_from_the_fermi_level": {"−1.5 to 0 eV": 0.13, "−0.3 to 0 eV": 0.15, "0 to 0.3 eV": 0.45, "0 to 1.5 eV": 0.46}, "shares_at_the_fermi_level_percent": {"Ir 5d": 76, "Al 3p": 14, "Ga 4p": 3, "the rest": 7}, "states_at_the_fermi_level_per_eV_per_atom_of_its_element": {"Ir 5d": 0.3, "Ga 4s": 0.003, "Ga 4p": 0.069, "Al 3p": 0.064}}, "structure": {"cell": {"a": 4.24, "b": 12.721, "c": 5.996}, "sites": [["Ir", "4k", 0, 0, 0.251], ["Ir", "8n", 0, 0.333, 0.2506], ["Ga", "2b", 0.5, 0, 0], ["Al", "2c", 0.5, 0, 0.5], ["Al", "4i", 0, 0.1675, 0], ["Al", "4j", 0, 0.1669, 0.5]], "relaxed_in": "r²SCAN", "starting_structure": "a calculated one from the Alexandria database"}, "ground_state": {"method": "r²SCAN", "program": "our DFT code", "energy_above_hull_meV_per_atom": 5, "magnetic_order": "none"}, "notes_on_the_results": {"notes": ["Within 1.5 eV of the Fermi level the density of states, per eV and atom and averaged over about 0.1 eV, is highest (0.91) at +0.30 eV. It stays above half of that from +0.18 to +0.72 eV. Within 1.5 eV of the Fermi level it is lowest (0.085) at −0.35 eV.", "The remaining notes are on the crystal's structure and ground state.", "The crystal's relaxation began in space group P2/m with 12 atoms in the primitive cell, and ended within 0.03 Å of the higher symmetry of space group Cmmm."]}, "run_times": {"this_property": ["Our DFT code, r²SCAN single point with density of states (12 atoms, 324 k-points, 1,936-point k-mesh for the density of states): 40 s on 16 vCPUs (AMD EPYC)."]}}